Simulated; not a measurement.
{"material": "amorphous SiO₂/largely crystalline HfO₂ with an oxide layer of 75% Ti and 25% Tb", "family": "dipole layers between amorphous silica and largely crystalline hafnia", "design": {"dopant": "Tb", "codopant": "Ti", "share": 75}, "added_cations_1e14_per_cm2": {"Tb": 1.81, "Ti": 5.44}, "method": "Learned potentials made this structure. NEP89 quenched the two films, and PET-MAD relaxed them, and then, with every mass set to 25 u, melted the middle of the stack at 5000 K, held it at 3200 K for 4.5 ps, cooled it to 1400 K in 9 ps and then to 100 K, and relaxed it. r²SCAN in our DFT code at 500 eV (PAW, Γ point, dipole correction) then relaxed it for up to 12 steps, towards 0.12 eV/Å. Atoms tagged 0 stayed where the potentials put them, and those tagged 2 moved as one body. The undoped stacks' and crystalline oxides' values were calculated beforehand in our DFT code, with the same PAW files. A threshold shift is the vacuum step of a blank, which is the same stack with a layer of HfO₂, less this stack's. The learned potential is poor for open 4f shells, so it melted Y in place of Tb, and only the DFT relaxation tells the two apart. There Tb is trivalent, with its 4f electrons held in the core, so their levels are left out of the gap.", "check_against_measurements": "This method missed its check: for six elements, differences between mean shifts were 0.32 V off, where 0.25 was allowed and predicting no change gives 0.44. That supports a large change's direction, and not its size. The other quantities are unchecked. No measured shift was compared for Tb. Measured with Ti alone, in other stacks: about +0.25 V for 1 nm of its oxide (Maeng et al., Applied Physics Letters 96, 082905, 2010).", "limits": "There is no silicon channel, gate metal or fixed charge, and the layer was put at the interface by hand. The potentials have no explicit long-range electrostatics. PET-MAD's energies favour large dipoles more than r²SCAN's do, so it probably exaggerates differences between layers. The slab's free faces can set its gap. The melt's height is fixed by an assumed volume for each oxide, which the added thickness mostly repeats.", "note": "This is one small glass. Its step scatters from glass to glass by 0.6 to 1.2 V, depending on the layer, so only the mean of many is a prediction. A state's shares are as our DFT code divides it among the atoms, and another division would give other shares.", "caution": "Some of these results are doubtful; see the notes after them.", "zero_of_the_shifts": "The blank only adds HfO₂ to HfO₂, which should shift nothing, yet its vacuum step lies 0.26 ± 0.05 V from that of the stack with no layer, for an unknown cause. So the zero of these shifts is unsure by about that much, and those from the blank were mostly more negative than the measured ones. This layer's mean shift is negative from the blank and positive from the stack with no layer, so the calculation doesn't show which way it moves a threshold.", "threshold_shift_of_all_cells_V": {"mean": -0.127, "standard_error": 0.06, "cells": 128, "mean_from_the_stack_with_no_layer": 0.138}, "r2SCAN": {"vacuum_step_hafnia_less_silica_eV": -1.511, "slab_gap_eV": 3.098, "highest_filled_state_shares": {"Si": 0.0, "O": 0.94, "Hf": 0.05, "Ti": 0.0, "Tb": 0.0}, "lowest_empty_state_shares": {"Si": 0.0, "O": 0.19, "Hf": 0.01, "Ti": 0.79, "Tb": 0.0}, "threshold_shift_V": -0.341, "largest_force_left_eV_per_angstrom": 0.092, "dopants": {"Tb": {"effective_coordination_number": 4.61, "oxygen_bond_angstrom": 2.238, "share_of_its_oxygens_on_Si": 0.33, "share_of_its_oxygens_on_Hf": 0.22}, "Ti": {"effective_coordination_number": 4.32, "oxygen_bond_angstrom": 1.855, "share_of_its_oxygens_on_Si": 0.2, "share_of_its_oxygens_on_Hf": 0.45}}, "Si_O_Si_bridges": 45, "oxygens_on_one_Si": 6, "O_O_bonds": 0}, "structure_from_the_learned_potentials": {"cell_angstrom": [10.5, 10.5, 29.0], "elements": "Si Si Si O O O O O Si O O O O O O O O O Si O Si O O O Si O O O O O Si O Si O O Si Si O Si Si Si O O O Si O O O Si O O Si O Si Si O O O O O O O O Si O O O Si Si O Si Si Hf O O Hf Hf O Hf O O O O O O Hf O Hf O Hf Hf O O Hf Hf O O O O Hf O O Hf O O O O Hf Hf Hf O Hf O O O O O Hf O O O O O Hf O Hf Hf O Hf O O O Hf O Hf O O O O O Hf O O O Ti O O O O Tb Tb Ti O O O Ti O O O Ti O Ti O O Ti O O", "tags": "10100011001001011011010010101011010110001111011001101101000110010101100012212221222112122222121212221112112111221111212111212122111122222121112111111111111111111111111", "positions_angstrom": [[4.93, 8.153, 11.275], [5.356, 6.507, 5.871], [5.471, 1.718, 9.218], [4.18, 5.397, 5.71], [1.628, 4.806, 5.638], [1.114, 8.47, 7.805], [7.159, 1.67, 11.996], [5.89, 4.084, 12.07], [8.049, 5.33, 6.083], [6.78, 2.412, 8.536], [9.904, 0.456, 12.901], [6.089, 2.103, 6.019], [2.906, 4.525, 7.934], [1.499, 1.816, 13.45], [0.042, 10.028, 6.006], [8.607, 3.738, 11.793], [5.126, 6.786, 12.08], [6.75, 5.894, 5.277], [3.151, 5.559, 9.097], [4.662, 2.599, 10.347], [1.043, 8.726, 6.213], [5.548, 8.033, 9.763], [2.514, 9.02, 5.653], [9.442, 9.755, 8.339], [10.481, 1.695, 9.589], [4.476, 9.098, 7.557], [3.394, 8.59, 10.935], [7.927, 3.803, 6.591], [1.728, 9.761, 12.577], [8.487, 1.21, 6.788], [9.8, 4.255, 10.856], [0.914, 1.063, 10.795], [0.017, 8.71, 8.963], [0.121, 3.263, 9.874], [3.513, 2.834, 5.997], [0.931, 0.677, 12.403], [8.836, 9.744, 12.841], [0.571, 7.324, 5.552], [4.574, 1.642, 6.37], [4.758, 7.742, 8.391], [7.274, 3.193, 12.513], [8.155, 9.797, 11.366], [6.254, 0.472, 9.921], [5.525, 5.007, 15.587], [0.358, 5.767, 5.991], [8.909, 1.333, 9.93], [0.824, 8.888, 10.354], [5.62, 6.753, 7.453], [9.351, 6.058, 8.517], [1.861, 5.585, 10.036], [8.991, 5.128, 9.766], [4.083, 9.208, 5.976], [4.502, 5.118, 9.892], [1.859, 5.478, 11.642], [9.804, 0.37, 7.21], [9.606, 7.441, 9.264], [4.896, 7.964, 5.252], [0.142, 5.61, 7.612], [4.504, 1.344, 7.975], [7.757, 9.903, 14.028], [3.164, 4.468, 11.987], [0.369, 1.413, 7.915], [4.37, 0.25, 5.552], [4.539, 4.056, 11.11], [9.456, 5.36, 5.256], [1.812, 7.018, 12.197], [3.315, 7.041, 8.557], [1.908, 8.526, 11.518], [7.636, 0.697, 10.75], [8.207, 6.273, 7.403], [3.06, 4.377, 6.311], [7.349, 2.369, 6.999], [6.315, 7.429, 18.434], [9.83, 5.159, 23.692], [6.334, 7.966, 23.748], [8.07, 10.129, 19.557], [1.084, 9.117, 23.316], [9.832, 10.409, 23.693], [8.081, 3.866, 23.321], [4.884, 0.125, 14.871], [1.082, 7.647, 21.926], [1.081, 5.122, 21.734], [2.831, 5.159, 23.688], [9.809, 0.994, 20.133], [8.343, 3.318, 17.854], [2.832, 1.283, 22.218], [5.787, 7.9, 14.698], [8.084, 9.116, 23.321], [6.329, 2.716, 23.748], [6.331, 1.28, 22.223], [1.082, 3.867, 23.316], [8.08, 2.395, 21.934], [6.263, 3.719, 19.709], [2.833, 6.533, 22.218], [7.993, 4.65, 19.562], [4.591, 10.372, 21.735], [4.148, 3.67, 17.786], [2.833, 7.969, 23.743], [4.588, 5.123, 21.736], [4.583, 3.866, 23.318], [2.71, 6.369, 16.584], [2.671, 6.261, 19.872], [1.105, 9.89, 19.762], [8.083, 7.646, 21.932], [4.482, 8.767, 17.684], [1.067, 3.256, 18.084], [8.081, 5.12, 21.738], [2.912, 7.521, 18.303], [9.675, 7.456, 18.405], [2.79, 2.22, 18.434], [4.585, 7.647, 21.93], [9.83, 1.28, 22.221], [2.946, 8.984, 19.801], [1.039, 8.412, 18.192], [0.424, 5.796, 17.776], [6.347, 6.25, 20.069], [8.082, 10.37, 21.738], [3.689, 10.404, 16.337], [6.332, 5.157, 23.695], [9.831, 6.23, 20.04], [7.964, 8.531, 18.151], [2.807, 3.708, 19.905], [1.081, 10.372, 21.734], [9.856, 2.117, 18.421], [9.835, 7.968, 23.744], [4.682, 10.227, 19.645], [4.586, 9.117, 23.319], [1.08, 2.396, 21.927], [0.972, 4.768, 19.609], [6.4, 0.857, 20.053], [1.897, 9.603, 15.954], [4.686, 6.129, 18.081], [6.334, 6.53, 22.222], [4.583, 2.397, 21.929], [9.832, 6.532, 22.22], [6.333, 10.407, 23.697], [2.834, 10.409, 23.687], [2.838, 1.016, 20.106], [2.83, 2.719, 23.742], [10.444, 3.88, 15.554], [4.613, 4.732, 19.647], [1.127, 0.62, 18.166], [9.833, 2.718, 23.745], [6.181, 8.876, 19.787], [4.015, 4.944, 16.482], [7.94, 6.002, 17.967], [4.331, 0.862, 17.994], [8.204, 6.283, 14.83], [2.496, 4.155, 15.476], [8.169, 4.329, 15.938], [6.175, 5.992, 13.74], [9.542, 7.494, 14.713], [7.364, 3.58, 14.061], [9.793, 3.648, 19.913], [0.391, 4.841, 11.933], [5.963, 9.47, 13.96], [2.668, 1.71, 16.243], [5.527, 9.348, 12.206], [0.063, 1.229, 15.836], [1.32, 2.459, 15.173], [9.769, 8.541, 16.228], [0.311, 10.111, 16.64], [9.78, 8.912, 19.889], [0.518, 6.48, 14.825], [1.099, 5.326, 16.047], [9.549, 8.305, 13.083], [8.95, 0.392, 17.862]]}, "structure_after_r2SCAN": {"cell_angstrom": [10.5, 10.5, 29.0], "elements": "Si Si Si O O O O O Si O O O O O O O O O Si O Si O O O Si O O O O O Si O Si O O Si Si O Si Si Si O O O Si O O O Si O O Si O Si Si O O O O O O O O Si O O O Si Si O Si Si Hf O O Hf Hf O Hf O O O O O O Hf O Hf O Hf Hf O O Hf Hf O O O O Hf O O Hf O O O O Hf Hf Hf O Hf O O O O O Hf O O O O O Hf O Hf Hf O Hf O O O Hf O Hf O O O O O Hf O O O Ti O O O O Tb Tb Ti O O O Ti O O O Ti O Ti O O Ti O O", "tags": "10100011001001011011010010101011010110001111011001101101000110010101100012212221222112122222121212221112112111221111212111212122111122222121112111111111111111111111111", "positions_angstrom": [[4.904, 8.109, 11.261], [5.356, 6.507, 5.871], [5.478, 1.69, 9.207], [4.18, 5.397, 5.71], [1.628, 4.806, 5.638], [1.114, 8.47, 7.805], [7.151, 1.59, 11.945], [5.856, 4.026, 12.022], [8.049, 5.33, 6.083], [6.78, 2.412, 8.536], [9.866, 0.282, 12.726], [6.089, 2.103, 6.019], [2.906, 4.525, 7.934], [1.436, 1.681, 13.326], [0.042, 10.028, 6.006], [8.558, 3.716, 11.796], [5.045, 6.728, 12.046], [6.75, 5.894, 5.277], [3.146, 5.557, 9.093], [4.642, 2.541, 10.331], [1.043, 8.726, 6.213], [5.552, 8.014, 9.763], [2.514, 9.02, 5.653], [9.442, 9.755, 8.339], [10.471, 1.658, 9.572], [4.476, 9.098, 7.557], [3.378, 8.546, 10.902], [7.927, 3.803, 6.591], [1.726, 9.665, 12.57], [8.487, 1.21, 6.788], [9.756, 4.221, 10.855], [0.944, 0.97, 10.703], [0.017, 8.71, 8.963], [0.092, 3.215, 9.906], [3.513, 2.834, 5.997], [0.899, 0.54, 12.287], [8.824, 9.549, 12.729], [0.571, 7.324, 5.552], [4.574, 1.642, 6.37], [4.758, 7.742, 8.391], [7.22, 3.113, 12.464], [8.095, 9.67, 11.281], [6.252, 0.42, 9.864], [5.201, 4.766, 15.48], [0.358, 5.767, 5.991], [8.908, 1.273, 9.925], [0.815, 8.825, 10.363], [5.62, 6.753, 7.453], [9.351, 6.058, 8.517], [1.85, 5.572, 10.026], [8.986, 5.111, 9.756], [4.083, 9.208, 5.976], [4.486, 5.083, 9.881], [1.836, 5.42, 11.626], [9.804, 0.37, 7.21], [9.593, 7.444, 9.252], [4.896, 7.964, 5.252], [0.142, 5.61, 7.612], [4.504, 1.344, 7.975], [7.786, 9.666, 13.956], [3.133, 4.398, 11.961], [0.369, 1.413, 7.915], [4.37, 0.25, 5.552], [4.504, 3.999, 11.075], [9.456, 5.36, 5.256], [1.83, 6.95, 12.211], [3.315, 7.041, 8.557], [1.906, 8.441, 11.506], [7.63, 0.611, 10.708], [8.207, 6.273, 7.403], [3.06, 4.377, 6.311], [7.349, 2.369, 6.999], [6.03, 6.974, 18.298], [9.486, 4.623, 23.57], [5.989, 7.43, 23.626], [7.708, 9.654, 19.442], [0.74, 8.581, 23.194], [9.488, 9.873, 23.571], [7.737, 3.331, 23.199], [4.953, 0.068, 14.89], [0.738, 7.112, 21.804], [0.736, 4.587, 21.612], [2.487, 4.624, 23.566], [9.54, 0.453, 20.02], [8.102, 2.981, 17.742], [2.488, 0.748, 22.096], [5.603, 7.83, 14.709], [7.74, 8.58, 23.199], [5.985, 2.181, 23.626], [5.987, 0.744, 22.101], [0.737, 3.332, 23.194], [7.735, 1.86, 21.812], [5.973, 3.23, 19.591], [2.489, 5.998, 22.096], [7.688, 4.198, 19.429], [4.246, 9.837, 21.613], [3.871, 3.192, 17.679], [2.489, 7.434, 23.621], [4.243, 4.588, 21.614], [4.238, 3.331, 23.196], [2.388, 5.877, 16.506], [2.301, 5.771, 19.71], [0.776, 9.401, 19.625], [7.738, 7.11, 21.81], [4.301, 8.3, 17.618], [0.748, 2.729, 17.975], [7.737, 4.584, 21.616], [2.659, 7.07, 18.191], [9.368, 6.997, 18.246], [2.5, 1.739, 18.31], [4.24, 7.112, 21.808], [9.486, 0.745, 22.099], [2.641, 8.486, 19.678], [0.773, 7.906, 18.046], [0.012, 5.259, 17.563], [6.038, 5.754, 19.934], [7.737, 9.835, 21.616], [3.716, 9.99, 16.232], [5.987, 4.622, 23.573], [9.497, 5.732, 19.878], [7.674, 8.091, 17.973], [2.499, 3.214, 19.779], [0.736, 9.837, 21.612], [9.478, 1.624, 18.362], [9.491, 7.433, 23.622], [4.387, 9.702, 19.552], [4.241, 8.581, 23.197], [0.736, 1.86, 21.805], [0.652, 4.253, 19.474], [6.028, 0.36, 19.994], [2.035, 8.944, 15.87], [4.377, 5.672, 17.989], [5.989, 5.995, 22.1], [4.238, 1.862, 21.807], [9.487, 5.996, 22.098], [5.988, 9.871, 23.575], [2.489, 9.874, 23.565], [2.443, 0.501, 19.957], [2.486, 2.184, 23.62], [10.237, 3.327, 15.446], [4.329, 4.234, 19.524], [0.688, 0.088, 17.982], [9.488, 2.183, 23.623], [5.912, 8.374, 19.697], [3.734, 4.5, 16.394], [7.625, 5.575, 17.806], [4.088, 0.403, 17.953], [8.014, 6.096, 14.701], [2.268, 3.654, 15.429], [8.086, 4.081, 15.886], [5.969, 5.859, 13.755], [9.448, 7.152, 14.503], [7.226, 3.405, 14.027], [9.473, 3.142, 19.834], [0.356, 4.815, 11.912], [5.962, 9.377, 13.953], [2.464, 1.157, 16.175], [5.498, 9.292, 12.206], [0.017, 0.513, 15.486], [1.123, 1.98, 15.094], [9.669, 8.113, 16.058], [0.426, 9.502, 16.393], [9.468, 8.426, 19.707], [0.293, 5.957, 14.64], [0.848, 4.84, 15.917], [9.55, 8.105, 12.94], [8.192, 0.214, 17.868]]}, "notes_on_the_results": {"known_limit": "Where our DFT code holds a lanthanide's 4f shell in the core, it uses pslibrary's PAW files with an added f projector. That projector was set by agreement with VASP, so a repeat in VASP isn't wholly independent. "}, "run_times": ["melt and quench of 2 cells with the learned potential PET-MAD, 64 runs (167 atoms): 2,082 to 5,155 s each on 4 vCPUs (AMD EPYC, Intel Xeon).", "r²SCAN relaxation in our DFT code, 128 runs (167 atoms): 120 to 1,335 s each on 16 vCPUs (AMD EPYC, Intel Xeon).", "HSE06 single point in our DFT code, 4 runs (167 atoms): 457 to 1,070 s each on 16 vCPUs (AMD EPYC, Intel Xeon)."]}